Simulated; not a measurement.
{"formula": "NiSbS", "space_group": "P2_13", "property": "surface energy and work function", "of": {"face": "(2 1 0)", "termination": "2 Sb, with Ni at 0.19 Å beneath it as cut"}, "method": {"name": "r²SCAN on a slab", "program": "dft", "known_error": "In our r²SCAN tests, work functions were 0.2 eV too low on average and up to 0.7 (37 faces of 16 crystals), and five elements' mean surface energies within 21% of measurement; compounds' are untested."}, "notes": ["The slab has no spin, so any moment that Ni would take up at the face is left out.", "The surface stress is rough: in our test on one face of a metal, it went from 0.8 to 1.9 N/m with the mesh and the thickness.", "The cut breaks 7.6 Ni–S (2.38 Å), 5.1 Ni–Sb (2.55 Å) and 2.5 Sb–S (2.53 Å) bonds per nm², for the two new faces together.", "The slab is bare and stoichiometric. A learned potential (PET-OMat) chose its cut and starting positions, from which r²SCAN relaxed it. A reconstruction may have been missed, and no other thickness was tried.", "The values leave out spin–orbit coupling."], "values": {"surface_energy_J_per_m2": 0.75, "work_function_eV": 4.75, "tensile_surface_stress_averaged_over_directions_N_per_m": 0.7, "outer_atoms_move_out_from_slab_middle_A": {"Sb": -0.01}}, "structure": {"cell": {"a": 5.933}, "sites": [["Ni", "4a", 0.2669, 0.2669, 0.2669], ["Sb", "4a", 0.6227, 0.6227, 0.6227], ["S", "4a", 0.869, 0.869, 0.869]], "relaxed_in": "r²SCAN", "starting_structure": "a measured one from the Crystallography Open Database", "slab": {"atoms": 48, "thickness_A": 10.6, "surface_cell": {"a": 5.93, "b": 13.27, "gamma": 90.0}}}, "ground_state": {"method": "r²SCAN", "program": "dft", "energy_above_hull_meV_per_atom": 0, "magnetic_order": "none"}, "notes_on_the_results": {"notes": ["Another cut of this face gives 0.69 J/m²."]}, "run_times": {"this_property": ["The learned potential PET-OMat, first guess at the structure, which DFT may not use (12 atoms): 12 s on 4 vCPUs (AMD EPYC).", "The learned potential PET-OMat, screening and relaxations of candidate slabs, 3 runs (at most 112 atoms): from 75 s (1 face) to 4.5 min (7 faces) on 16 vCPUs (AMD EPYC), summing to 7.2 min.", "r²SCAN relaxation in a fixed cell, 4 runs (cell with vacuum): from 38 s (24 atoms, 49 k-points, 5 steps) to 99 s (48 atoms, 21 k-points, 6 steps) on 16 vCPUs (AMD EPYC), summing to 4.8 min.", "r²SCAN single point, 7 runs: from 27 s (12 atoms, 1,100 k-points) to 87 s (48 atoms, 50 k-points, cell with vacuum) on 16 vCPUs (AMD EPYC), summing to 6.6 min.", "Together these used 5.0 vCPU-hours.", "These runs were for 4 cuts of its faces together."]}}